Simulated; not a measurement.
{"formula": "LaSc2", "space_group": "C2/m", "property": "Bader charges", "method": {"name": "r²SCAN, with Bader's analysis of the density", "program": "our DFT code", "known_error": "In our tests on over 100 crystals, our DFT code's and VASP's mean charges of an element differed by 0.01 e in the median, and by about 0.3 e at most, in perchlorates, where our DFT code's match a calculation with all the electrons."}, "notes": ["Sites are numbered by element in the order of the structure's list, and are given only where an element's atoms differ by 0.05 e or more.", "A Bader charge is not an oxidation state: in a salt it's usually smaller, and in an alloy it also counts how the atoms share the space.", "Our own script averages the atoms' charges, and gives any maximum of the density on a bond between two like atoms of a non-metal or metalloid to those atoms.", "Electrons between the atoms, as in an electride, count as an atom's unless the density has a maximum there."], "caution": "The crystal's structure or ground state is in some doubt; see the notes after the results.", "structure": {"cell": {"a": 12.598, "b": 3.53, "c": 8.031, "beta": 102.89}, "sites": [["La", "4i", 0.0186, 0, 0.2953], ["Sc", "4i", 0.2927, 0, 0.3557], ["Sc", "4i", 0.3481, 0, 0.9725]], "relaxed_in": "r²SCAN", "starting_structure": "a calculated one from the Alexandria database"}, "values": {"mean_charges_e": {"La": -0.01, "Sc": 0.09}, "charges_of_unlike_sites_e": {"Sc1": -0.11, "Sc2": 0.29}, "mean_basin_volumes_Å3": {"La": 34.5, "Sc": 25.5}, "electrons_outside_the_atoms_per_formula_unit": 0.17}, "ground_state": {"method": "r²SCAN", "program": "our DFT code", "energy_above_hull_meV_per_atom": 76, "magnetic_order": "antiferromagnetic", "kind_of_order_is_decided_in_this_method": false}, "notes_on_the_results": {"notes": ["The density has maxima away from the nuclei, whose 0.17 electrons per formula unit belong to no atom.", "The remaining notes are on the crystal's structure and ground state.", "The magnetic order is undecided, since the lowest states are too close to rank with confidence. DFT often gives a metal weak moments that the real one lacks, so this one's may not be real."]}, "run_times": {"this_property": ["Our DFT code, r²SCAN single point with Bader charges (12 atoms, 240 k-points, spin-polarised): 62 s on 16 vCPUs (AMD EPYC)."]}}